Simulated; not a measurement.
{"formula": "CaCuO2", "space_group": "Cmmm", "property": "vacancy", "of": {"defect": "O vacancy", "site": ["O", "4h", 0.2461, 0, 0.5], "charge": 0}, "method": {"name": "r²SCAN supercell, relaxed in a fixed cell", "program": "dft", "known_error": "In 25 pure metals the vacancy's energy was 0.3 eV from the measured one on average and up to 1.1 eV off, and O's in twelve oxides 0.8 eV and up to 1.9; no alloy or metallic compound was checked, and of magnetic compounds only two oxides, whose O vacancies were 0.3 and 0.9 eV too high."}, "notes": ["It is in an antiferromagnetic supercell of 128 atoms that repeats every 12.5 Å.", "In the compound the chemical potential of O is at most its element's, and wherever it is lower, the vacancy costs less by as much.", "Only the neutral defect was calculated, though in a crystal with a gap a charged one may cost less.", "An element's sites are numbered in the order in which the structure lists them.", "The remaining notes are on the crystal's structure and ground state.", "The crystal's relaxation began in space group P2_12_12 with 16 atoms in the primitive cell, and ended within 0.03 Å of the higher symmetry of space group Cmmm.", "A real form can lie above another if it is made at high pressure or temperature. DFT can also misrank two forms, as r²SCAN puts rutile above anatase, and hcp Co above bcc.", "r²SCAN can choose the wrong magnetic order, or give one to a crystal that really has none."], "caution": "Some of these results are doubtful; see the notes after them.", "values": {"formation_energy_with_its_atom_put_in_its_element_eV": 2.58, "the_same_with_no_atom_moved_eV": 3.47, "element_as": "O₂ molecules", "change_of_net_moment_muB": 2.0}, "structure": {"cell": {"a": 5.408, "b": 11.029, "c": 3.143}, "sites": [["Ca", "4i", 0, 0.1357, 0], ["Cu", "4j", 0, 0.3775, 0.5], ["O", "4f", 0.25, 0.25, 0.5], ["O", "4h", 0.2461, 0, 0.5]], "relaxed_in": "r²SCAN", "starting_structure": "a calculated one from the Materials Project"}, "ground_state": {"method": "r²SCAN", "program": "dft", "energy_above_hull_meV_per_atom": 57, "magnetic_order": "antiferromagnetic"}, "notes_on_the_results": {"notes": ["Another defect let the crystal relax to a form that is 9 meV per atom lower, so the crystal is unstable at 0 K, and these numbers are for the undistorted form.", "Of the sites that DFT relaxed, the cheapest is O2.", "Relaxing moves the nearest atoms: 2 Cu by 0.10 Å inwards on average.", "The crystal's gap in r²SCAN is 0.87 eV, and the vacancy leaves 1.0 electrons in it, about 0.5 eV above the valence band.", "A learned potential (PET-OMat) gave DFT its first guesses, and found no other low minimum by pushing the atoms around this vacancy. Also relaxed: O1, 0.71 eV higher (its largest move is O's 0.14 Å).", "The remaining notes are on the crystal's structure and ground state.", "Another structure of this formula, one from the Materials Project in space group P4/mmm, lies 49 meV per atom below the crystal.", "Without a U, the gap in r²SCAN of a compound with moments on an open d shell can be several times too narrow."]}, "run_times": {"this_property": ["The learned potential PET-OMat, relaxations of a supercell with a vacancy (127 atoms, 2 defect positions): 50 s on 16 vCPUs (Intel Xeon).", "r²SCAN relaxation in a fixed cell, 3 runs (2×2×2 k-mesh, spin-polarised): from 1.9 min (127 atoms, 5 steps) to 2.5 min (128 atoms, 5 steps) on 16 vCPUs (AMD EPYC), summing to 6.6 min.", "r²SCAN single point, 4 runs (spin-polarised): from 22 s (32 atoms, 108 k-points) to 5.0 min (127 atoms, 3×3×3 k-mesh) on 16 vCPUs (AMD EPYC), summing to 9.6 min.", "r²SCAN single point (32 atoms, 32 k-points, spin-polarised): 31 s on 4 vCPUs (AMD EPYC).", "Together these used 4.6 vCPU-hours.", "Its runs, timed or not, include those on the perfect crystal, but not any shared ones behind its element's energy."]}}